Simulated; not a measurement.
{"formula": "La3Ru2Al3", "space_group": "C2/m", "property": "plasma frequency and Fermi velocity", "method": {"name": "r²SCAN", "program": "The DFT code and BoltzTraP2 26.3.1", "known_error": "In our tests on 28 metals, its plasma frequencies missed the measured ones by 13% in the median and were mostly too high, most of all in the magnets Fe and FeSn, at 1.7 and 2.6 times the measured."}, "notes": ["BoltzTraP2 interpolated the bands from 2240 irreducible k-points. The sums over the Fermi surface are at 300 K, without spin–orbit coupling. The plasma frequency is Drude's, unscreened. All electrons are taken to have one mean free path λ, which isn't calculated. Correlations that make electrons heavier are left out."], "values": {"plasma_frequency_eV": 3.0, "rms_fermi_velocity_1e5_m_per_s": 4.04, "resistivity_times_mean_free_path_1e-16_ohm_m2": 23.0, "lowest_plasma_frequency_eV": 2.33, "highest_plasma_frequency_eV": 3.41, "resistivity_times_mean_free_path_along_best_axis_1e-16_ohm_m2": 18.5, "resistivity_times_mean_free_path_along_worst_axis_1e-16_ohm_m2": 37.2}, "structure": {"cell": {"a": 16.12, "b": 4.687, "c": 5.104, "beta": 97.93}, "sites": [["La", "2a", 0, 0, 0], ["La", "4i", 0.1637, 0, 0.5605], ["Ru", "4i", 0.2053, 0, 0.0926], ["Al", "2d", 0, 0.5, 0.5], ["Al", "4i", 0.3556, 0, 0.9621]], "relaxed_in": "r²SCAN", "starting_structure": "a calculated one from the Open Quantum Materials Database"}, "ground_state": {"method": "r²SCAN", "program": "dft", "energy_above_hull_meV_per_atom": 75, "magnetic_order": "none"}, "notes_on_the_results": {"notes": ["The plasma frequency is 3.41 eV along c, 3.14 along b and 2.33 normal to the bc plane, with a root mean square of 3.00. On their own k-mesh, these sums have 0.50 states per eV and atom at the Fermi level.", "The resistivity times λ is 18.5 × 10⁻¹⁶ Ω m² along c, 20.1 along b and 37.2 normal to the bc plane, with a harmonic mean of 23.0."]}, "run_times": {"this_property": ["r²SCAN single point with band energies, 8 runs (8 atoms, 240 k-points): from 10 s (bands at 112 k-points) to 26 s (bands at 320 k-points) on 16 vCPUs (AMD EPYC), summing to 2.2 min.", "BoltzTraP2, band interpolation and Boltzmann transport, 4 runs (8 atoms, 5 bands): from 4 s (112 irreducible k-points) to 30 s (2,240 irreducible k-points) on 4 vCPUs (AMD EPYC), summing to 44 s.", "Together these used 38 vCPU-minutes."]}}